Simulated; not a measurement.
{"series": "On bare amorphous HfO₂, one Hf atom takes one Me₂amd after another", "what_changes": "their number", "about": "These values are gathered from the members' own records, and the series may have further members that aren't given here. A pair of members is compared in the methods that have both. The methods disagree on it if two put it in opposite orders, each by more than any stated margin, and it's otherwise too close to tell if one is within that margin. Signs are counted likewise. A percentage is null where the mean size is within the margin. Agreement between methods doesn't show that they're right.", "quantities": [{"quantity": "the energy to take up the last ligand from its acid, in eV", "methods_and_checks": ["A model of a step in thermal atomic layer etching. Materials and reagents are varied systematically, so this pair needn't be a known or workable etch. Each value is the energy of its equation's right side less the left, so a large positive one is a very unfavourable step. What isn't in square brackets is a gas. Each gas is the one written molecule, though some would condense or form dimers, as those of Al and Ga do strongly. Plane-wave PAW DFT, with no zero-point terms. Learned potentials proposed the structures, r²SCAN+rVV10 converged them, and any other method is a single point on those. RPBE has no dispersion term, so can put a state that dispersion binds, as it does a large adsorbed molecule, far too high. This sort missed our check against whether acetylacetone etches oxide powders continuously, a little or not at all, which tests only an order. Over 9 cases, the energy of an atom's whole removal from one flat face in r²SCAN+rVV10 put 7 of 20 like pairs (35%) in the measured order, where the mark was 75% and chance gives 50%. So these energies alone don't tell which oxides an acid etches. No other acid was tested. Split afterwards, 4 of 6 pairs of one valence were right, but only 3 of the other 14. The likely reason is that these energies lack the entropy of the gas that is used up, and so favour a metal that takes more ligands. With two or more ligands on the atom, one search alone can miss a far lower form. "], "members": [{"member": "1", "note": "[surface] + H(Me₂amd) → [Hf with 1 Me₂amd, 1 H]. Me₂amd is N,N'-dimethylacetamidinate. Its own record lists a doubt.", "r²SCAN+rVV10": -2.68, "HSE06-D3(BJ)": -2.75, "rev-vdW-DF2": -2.28, "RPBE": -0.79, "ωB97M-V": -2.8}, {"member": "2", "note": "[Hf with 1 Me₂amd, 1 H] + H(Me₂amd) → [Hf with 2 Me₂amd, 2 H]. With 2 Me₂amd, 1 of the surface's own O has changed site. That state's energy includes this, on which the methods can differ much. Me₂amd is N,N'-dimethylacetamidinate. By a learned potential, the surface with 2 Me₂amd on its Hf atom and 2 H on its O atoms is metastable by about 0.9 eV. Its own record lists a doubt.", "r²SCAN+rVV10": -0.48, "HSE06-D3(BJ)": -0.51, "rev-vdW-DF2": -0.23, "RPBE": 1.34, "ωB97M-V": -0.52}, {"member": "3", "note": "[Hf with 2 Me₂amd, 2 H] + H(Me₂amd) → [Hf with 3 Me₂amd, 3 H]. With 2 Me₂amd, 1 of the surface's own O has changed site. That state's energy includes this, on which the methods can differ much. With 3 Me₂amd, the Hf atom has moved 3.0 Å from its site, and is already partly removed. Me₂amd is N,N'-dimethylacetamidinate. By a learned potential, the surface with 2 Me₂amd on its Hf atom and 2 H on its O atoms is metastable by about 0.9 eV. Its own record lists a doubt.", "r²SCAN+rVV10": -1.03, "HSE06-D3(BJ)": -1.02, "rev-vdW-DF2": -0.98, "RPBE": -0.22, "ωB97M-V": -1.07}], "agreement": {"margin": 0.03, "all methods but RPBE": {"on_each_member's_sign": {"agree": 3, "disagree": 0}, "on_each_pair's_order": {"agree": 3, "disagree": 0}}, "all methods": {"on_each_member's_sign": {"agree": 2, "disagree": 1}, "on_each_pair's_order": {"agree": 3, "disagree": 0}}, "HSE06-D3(BJ) against r²SCAN+rVV10": {"on_each_member's_sign": {"agree": 3, "disagree": 0}, "on_each_pair's_order": {"agree": 3, "disagree": 0}, "mean_difference": -0.03, "mean_absolute_difference_as_percent_of_the_mean_size": 2.6, "mean_absolute_difference_in_changes_between_members_as_percent_of_their_mean_size": 3.6}, "rev-vdW-DF2 against r²SCAN+rVV10": {"on_each_member's_sign": {"agree": 3, "disagree": 0}, "on_each_pair's_order": {"agree": 3, "disagree": 0}, "mean_difference": 0.233, "mean_absolute_difference_as_percent_of_the_mean_size": 16.7, "mean_absolute_difference_in_changes_between_members_as_percent_of_their_mean_size": 15.9}, "ωB97M-V against r²SCAN+rVV10": {"on_each_member's_sign": {"agree": 3, "disagree": 0}, "on_each_pair's_order": {"agree": 3, "disagree": 0}, "mean_difference": -0.0667, "mean_absolute_difference_as_percent_of_the_mean_size": 4.8, "mean_absolute_difference_in_changes_between_members_as_percent_of_their_mean_size": 3.6}, "RPBE against r²SCAN+rVV10": {"on_each_member's_sign": {"agree": 2, "disagree": 1}, "on_each_pair's_order": {"agree": 3, "disagree": 0}, "mean_difference": 1.51, "mean_absolute_difference_as_percent_of_the_mean_size": 107.9, "mean_absolute_difference_in_changes_between_members_as_percent_of_their_mean_size": 49.1}}}]}